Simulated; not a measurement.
{"formula": "Y2PdGa7", "space_group": "P4mm", "property": "electric field gradients and quadrupole couplings", "method": {"name": "r²SCAN", "program": "our DFT code", "known_error": "In our tests on 74 crystals, 83 quadrupole couplings of various elements lay typically 10% from the measured ones, and within 25% four times in five, though small ones can be far off."}, "notes": ["The gradients are for atoms at rest. Vzz is the tensor's principal value of largest size. A coupling is the size of eQVzz/h, for the isotope's tabulated quadrupole moment Q (Stone, IAEA, INDC(NDS)-0833, 2021). A site's number counts its element's sites in the structure's order.", "The gradient at Pd is what is left of large parts that cancel. In our repeats of gradients over 0.3 × 10²¹ V/m² that passed our other checks, our DFT code's and VASP's sizes differed by over a quarter at 3 of 36 sites of Pd and 12 of 55 of Pt."], "caution": "Some of these results are doubtful; see the notes after them.", "values": {"sites": {"Y1": {"Vzz_1e21_V_per_m2": 3.55, "asymmetry": 0.0}, "Y2": {"Vzz_1e21_V_per_m2": 5.02, "asymmetry": 0.0}, "Pd": {"Vzz_1e21_V_per_m2": -2.59, "asymmetry": 0.0, "isotope": "105Pd", "quadrupole_coupling_size_MHz": 41.3, "highest_NQR_line_MHz": 12.4}, "Ga1": {"Vzz_1e21_V_per_m2": -3.57, "asymmetry": 0.0, "Vzz_axis": "along c (towards a neighbouring Pd)", "isotope": "69Ga", "quadrupole_coupling_size_MHz": 14.8, "highest_NQR_line_MHz": 7.38}, "Ga2": {"Vzz_1e21_V_per_m2": -0.32, "asymmetry": 0.0, "Vzz_axis": "along c (towards a neighbouring Ga)", "isotope": "69Ga", "quadrupole_coupling_size_MHz": 1.34, "highest_NQR_line_MHz": 0.669}, "Ga3": {"Vzz_1e21_V_per_m2": -2.07, "asymmetry": 0.0, "Vzz_axis": "along c (towards a neighbouring Ga)", "isotope": "69Ga", "quadrupole_coupling_size_MHz": 8.57, "highest_NQR_line_MHz": 4.29}, "Ga4": {"Vzz_1e21_V_per_m2": 6.83, "asymmetry": 0.1, "Vzz_axis": "at right angles to c", "isotope": "69Ga", "quadrupole_coupling_size_MHz": 28.2, "highest_NQR_line_MHz": 14.1}, "Ga5": {"Vzz_1e21_V_per_m2": -5.21, "asymmetry": 0.28, "Vzz_axis": "along c", "isotope": "69Ga", "quadrupole_coupling_size_MHz": 21.5, "highest_NQR_line_MHz": 10.9}}}, "structure": {"cell": {"a": 4.183, "c": 10.752}, "sites": [["Y", "1a", 0, 0, 0], ["Y", "1b", 0.5, 0.5, 0.491], ["Pd", "1a", 0, 0, 0.3633], ["Ga", "1a", 0, 0, 0.5874], ["Ga", "1b", 0.5, 0.5, 0.0938], ["Ga", "1b", 0.5, 0.5, 0.8704], ["Ga", "2c", 0.5, 0, 0.239], ["Ga", "2c", 0.5, 0, 0.734]], "relaxed_in": "r²SCAN", "starting_structure": "a guess, made by putting other elements into another crystal's structure, and relaxing or resizing it with learned potentials"}, "ground_state": {"method": "r²SCAN", "program": "our DFT code", "energy_above_hull_meV_per_atom": 43, "magnetic_order": "none"}, "notes_on_the_results": {"notes": ["At Ga2, a coarser mesh of k-points changes the gradient by 7%.", "By Löwdin's projections, Ga1's p orbital along the axis of Vzz holds 0.82 electrons, and the two across it 0.77 each on average; Ga4's p orbital along the axis of Vzz holds 0.62 electrons, and the two across it 0.80 each on average; Ga5's p orbital along the axis of Vzz holds 0.80 electrons, and the two across it 0.64 each on average. These counts move charge from anions to cations, so they compare only between sites with like neighbours, and to about 0.03 electron. In our tests an imbalance of under 0.2 electron followed the gradient poorly.", "At Y1, Y2 and Pd, a coarser mesh of k-points may change the gradient by up to a quarter, or by 0.04 × 10²¹ V/m² where it is small."]}, "run_times": {"this_property": ["Our DFT code, r²SCAN single point with electric field gradients (10 atoms, 2,250 k-points): 16 s on 16 vCPUs (AMD EPYC).", "Our DFT code, r²SCAN single point with electric field gradients (10 atoms, 968 k-points): 23 s on 4 vCPUs (AMD EPYC).", "Our DFT code, r²SCAN single point (10 atoms, 486 k-points): 32 s on 4 vCPUs (AMD EPYC).", "Together these used 7.9 vCPU-minutes."]}}